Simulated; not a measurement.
{"formula": "Na4SnS4", "space_group": "P-42_1c", "property": "Bader charges", "method": {"name": "r²SCAN, with Bader's analysis of the density", "program": "our DFT code", "known_error": "In our tests on over 100 crystals, our DFT code's and VASP's mean charges of an element differed by 0.01 e in the median, and by about 0.3 e at most, in perchlorates, where our DFT code's match a calculation with all the electrons."}, "notes": ["A Bader charge is not an oxidation state: in a salt it's usually smaller, and in an alloy it also counts how the atoms share the space.", "Our own script averages the atoms' charges, and gives any maximum of the density on a bond between two like atoms of a non-metal or metalloid to those atoms.", "The values leave out spin–orbit coupling.", "The remaining notes are on the crystal's structure and ground state.", "The gap in r²SCAN is typically 20 to 30% too narrow, by our tests."], "structure": {"cell": {"a": 7.827, "c": 6.965}, "sites": [["Na", "8e", 0.0925, 0.303, 0.4702], ["Sn", "2a", 0, 0, 0], ["S", "8e", 0.0943, 0.7605, 0.8107]], "relaxed_in": "r²SCAN", "starting_structure": "a calculated one from the Materials Project"}, "values": {"mean_charges_e": {"Na": 0.86, "Sn": 1.58, "S": -1.25}, "mean_basin_volumes_Å3": {"Na": 10.2, "Sn": 18.3, "S": 38.6}}, "ground_state": {"method": "r²SCAN", "program": "our DFT code", "energy_above_hull_meV_per_atom": 0, "magnetic_order": "none"}, "run_times": {"this_property": ["Our DFT code, r²SCAN single point with Bader charges (18 atoms, 96 k-points): 30 s on 4 vCPUs (AMD EPYC)."]}}